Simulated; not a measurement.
{"formula": "NaInSnS4", "space_group": "I-4", "property": "relaxed structure and formation energy", "method": {"name": "r²SCAN+rVV10", "program": "dft"}, "notes": ["A learned potential took the relaxation's first steps, and DFT finished it. No distortion of lower symmetry was looked for, except any that an order of spins or orbitals brings, so the crystal may be unstable against one.", "The values with spin–orbit coupling rest on a further run, with no atom moved. All the others leave it out.", "The hull is built from a list of measured and predicted phases of these elements, in the same method. Most of those were relaxed by a learned potential and then loosely by DFT, which in a few left the potential's cell as it was.", "The formation energy is relative to bcc Na, fcc In, grey Sn and orthorhombic S₈.", "The gap in r²SCAN+rVV10 is typically 20 to 30% too narrow, by our tests."], "values": {"formation_energy_eV_per_atom": -0.789, "energy_above_hull_meV_per_atom": 81, "cohesive_energy_eV_per_atom": 3.58, "band_gap_eV": 2.58, "gap_is_direct": true, "least_direct_gap_eV": 2.58, "density_g_per_cm3": 3.47, "volume_Å3_per_atom": 26.31, "magnetic_order": "none", "formation_energy_with_spin_orbit_eV_per_atom": -0.787, "band_gap_with_spin_orbit_eV": 2.57, "least_direct_gap_with_spin_orbit_eV": 2.57, "dimensions_of_bonding": 3, "is_polar": false, "nearest_neighbours_Å": {"Sn–S": 2.4, "In–S": 2.47, "Na–S": 2.82}, "neighbours": {"Na": "4 S at 2.82 Å [NaS₄ tetrahedron, angles 102 to 125°]", "In": "4 S at 2.47 Å [InS₄, with angles of 99 and 135°]", "Sn": "4 S at 2.40 Å [SnS₄ tetrahedron, angles 107 to 115°]", "S": "1 Sn at 2.40 Å, 1 In at 2.47 Å (Sn–S–In 107°) and 1 Na at 2.82 Å"}, "shortest_distances_of_other_pairs_Å": {"Na–In": 3.91, "In–Sn": 3.91}, "lowest_mixture_of_other_formulas": [{"formula": "Na3In3SnS8", "space_group": "R-3m", "share_of_atoms": 0.714, "formation_energy_eV_per_atom": -1.006, "structure_is_from": "Alexandria"}, {"formula": "SnS2", "space_group": "P-3m1", "share_of_atoms": 0.286, "formation_energy_eV_per_atom": -0.521, "structure_is_from": "the Materials Project"}], "energy_above_that_mixture_meV_per_atom": 79}, "measured": ["Measured on NaInSnS4 (hexagonal): band gap 2.4 eV.", "Measured on NaInSnS4 (hexagonal): density 3.102 g/cm³ (calculated from X-ray cell).", "Measured on NaInSnS4 (hexagonal): density 3.102 g/cm³ (X-ray density)."], "structure": {"cell": {"a": 6.399, "c": 8.996}, "sites": [["Na", "2a", 0, 0, 0], ["In", "2c", 0, 0.5, 0.25], ["Sn", "2b", 0, 0, 0.5], ["S", "8g", 0.2242, 0.2227, 0.3563]], "relaxed_in": "r²SCAN+rVV10", "before_relaxation": {"source": "a calculated one from the Alexandria database", "space_group": "I-4", "cell": {"a": 6.374, "c": 9.803}, "sites": [["Na", "2a", 0, 0, 0], ["In", "2c", 0, 0.5, 0.25], ["Sn", "2b", 0, 0, 0.5], ["S", "8g", 0.2208, 0.2268, 0.3625]]}}, "notes_on_the_results": {"notes": ["Through its 4 S, Na shares corners with 4 In and 4 Sn. Through its 4 S, In shares corners with 4 Na and 4 Sn. Through its 4 S, Sn shares corners with 4 Na and 4 In.", "The crystal lies 81 meV per atom above another structure of this formula, one from our own calculations in space group P2/m. That structure has a formation energy of −0.869 eV per atom and 23.2 Å³ per atom, and is listed with 7 atoms in its primitive cell. On its own mesh of k-points, that structure's gap is 1.8 eV in r²SCAN+rVV10.", "No moments survive from a start with parallel spins.", "The band gap is direct, at Γ."], "on_the_method": {"known_error": "On compounds with a large volume per atom in our tests, it missed measured formation enthalpies by 0.06 eV per atom and volumes by 1.7% on average. Its competing phases and elements may have used any of our builds. Put on one zero, their energies agreed within 0.13 meV per atom in nine of ten, but about one magnetic run in fifty ended in another state."}}, "run_times": {"relaxation_and_ground_state": ["The learned potential PET-MAD, first guess at the structure, which DFT may not use (7 atoms): 14 s on 4 vCPUs (AMD EPYC).", "r²SCAN+rVV10 single point, 3 runs (7 atoms): from 7 s (3×3×3 k-mesh) to 17 s (4×4×4 k-mesh, spin-polarised) on 4 vCPUs (Intel Xeon), summing to 34 s.", "r²SCAN+rVV10 relaxation (7 atoms, 4×4×4 k-mesh, 7 steps): 18 s on 4 vCPUs (Intel Xeon).", "r²SCAN+rVV10 single point with band energies, 2 runs (7 atoms, 4×4×4 k-mesh): 10 s (bands at 3 k-points) and 12 s (bands at 75 k-points) on 4 vCPUs (Intel Xeon).", "r²SCAN+rVV10+SOC single point with band energies (7 atoms, 3×3×3 k-mesh, bands at 8 k-points): 17 s on 4 vCPUs (Intel Xeon).", "Together these used 7.0 vCPU-minutes."]}}